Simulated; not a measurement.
{"formula": "VWMo3", "space_group": "Cmcm", "property": "electric field gradients and quadrupole couplings", "method": {"name": "r²SCAN", "program": "dft", "known_error": "In our tests on 74 crystals, 83 quadrupole couplings of various elements lay typically 10% from the measured ones, and within 25% four times in five, though small ones can be far off."}, "notes": ["The gradients are for atoms at rest. Vzz is the tensor's principal value of largest size. A coupling is the size of eQVzz/h, for the isotope's tabulated quadrupole moment Q (Stone, IAEA, INDC(NDS)-0833, 2021). A site's number counts its element's sites in the structure's order.", "Spin–orbit coupling is left out, which can move the gradients at and beside W. In our tests it moved some heavy elements' by next to nothing, and Bi's in Bi₂Se₃ by over half.", "We haven't compared a gradient at W with measurement, so the known error doesn't cover it."], "caution": "Some of these results are doubtful; see the notes after them.", "values": {"sites": {"V": {"Vzz_1e21_V_per_m2": -0.16, "asymmetry": 0.03, "Vzz_axis": "along b", "isotope": "51V", "quadrupole_coupling_size_MHz": 0.204, "highest_NQR_line_MHz": 0.044}, "W": {"Vzz_1e21_V_per_m2": 2.25, "asymmetry": 0.17}, "Mo1": {"Vzz_1e21_V_per_m2": -0.9, "asymmetry": 0.14, "isotope": "95Mo", "quadrupole_coupling_size_MHz": 0.478, "highest_NQR_line_MHz": 0.143}, "Mo2": {"Vzz_1e21_V_per_m2": -0.79, "asymmetry": 0.18, "isotope": "95Mo", "quadrupole_coupling_size_MHz": 0.422, "highest_NQR_line_MHz": 0.126}, "Mo3": {"Vzz_1e21_V_per_m2": -0.66, "asymmetry": 0.64, "isotope": "95Mo", "quadrupole_coupling_size_MHz": 0.351, "highest_NQR_line_MHz": 0.099}}}, "structure": {"cell": {"a": 4.415, "b": 15.594, "c": 4.415}, "sites": [["V", "4c", 0, 0.2496, 0.25], ["W", "4c", 0, 0.0518, 0.25], ["Mo", "4c", 0, 0.448, 0.25], ["Mo", "4c", 0, 0.652, 0.25], ["Mo", "4c", 0, 0.8481, 0.25]], "relaxed_in": "r²SCAN", "starting_structure": "a calculated one from the Alexandria database"}, "ground_state": {"method": "r²SCAN", "program": "dft", "energy_above_hull_meV_per_atom": 7, "magnetic_order": "none"}, "notes_on_the_results": {"notes": ["At V, a coarser mesh of k-points changes the gradient by 16%.", "By Löwdin's projections, V's d orbitals hold 3.86 electrons, and dxy + dx²−y² − (dxz + dyz)/2 − dz² is −0.02, with z along the axis of Vzz. These counts move charge from anions to cations, so they compare only between sites with like neighbours, and to about 0.03 electron. A positive imbalance makes Vzz more positive, but uneven p orbitals, which aren't counted, often outweigh it.", "At W, Mo1, Mo2 and Mo3, a coarser mesh of k-points may change the gradient by up to a quarter, or by 0.04 × 10²¹ V/m² where it is small."]}, "run_times": {"this_property": ["r²SCAN single point with electric field gradients, 2 runs (10 atoms): 16 s (1,200 k-points) and 24 s (2,688 k-points) on 16 vCPUs (AMD EPYC).", "r²SCAN single point (10 atoms, 576 k-points): 35 s on 4 vCPUs (AMD EPYC).", "Together these used 13 vCPU-minutes."]}}